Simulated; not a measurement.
{"formula": "Sr2Ni2Ge", "space_group": "C2/c", "property": "band gap", "method": {"name": "HSE06, without phonons or spin–orbit coupling", "program": "dft", "known_error": "In our tests HSE06 closed several narrow gaps, of up to 0.3 eV, and an optical one of 0.75 eV. A zero can also be false where the real crystal has a lower symmetry."}, "caution": "The crystal's structure or ground state is in some doubt; see the notes after the results.", "structure": {"cell": {"a": 9.714, "b": 5.815, "c": 7.917, "beta": 101.34}, "sites": [["Sr", "8f", 0.1552, 0.1158, 0.1542], ["Ni", "8f", 0.1102, 0.3833, 0.5038], ["Ge", "4e", 0, 0.5972, 0.25]], "relaxed_in": "r²SCAN", "starting_structure": "a calculated one from the Alexandria database"}, "values": {"band_gap_eV": 0.0}, "ground_state": {"method": "r²SCAN", "program": "dft", "energy_above_hull_meV_per_atom": 125, "band_gap_eV": 0.0, "magnetic_order": "none"}, "notes_on_the_results": {"notes": ["The remaining notes are on the crystal's structure and ground state.", "Another structure of this formula, one from Alexandria in space group R-3m, lies 54 meV per atom below the crystal."]}, "run_times": {"this_property": ["HSE06 single point with band energies (10 atoms, 75 k-points, bands at 15 k-points): 61 s on 16 vCPUs (Intel Xeon)."]}}